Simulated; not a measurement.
{"formula": "InTaO4", "space_group": "P2/c", "property": "spin–orbit splittings at the band edges", "method": {"name": "r²SCAN with spin–orbit coupling", "program": "dft", "known_error": "In our tests on 11 semiconductors with no atom heavier than tellurium, r²SCAN's split-off energies were typically 5% under the measured ones (in Carrier and Wei, arXiv:cond-mat/0403409), while its gaps are usually too narrow, and its spin splittings have had only one test against measurement (Sakano et al., arXiv:1205.3005)."}, "notes": ["The bands, and so the gap, were made self-consistent with spin–orbit coupling, with no atom moved.", "The crystal has an inversion, which with time reversal keeps every level twofold, so no band's spins are split.", "Coordinates of k are in the reciprocal axes of the conventional cell.", "The remaining notes are on the crystal's structure and ground state.", "In a wide-gap oxide of Ti, V, Nb, Ta, Mo or W, the gap in r²SCAN is typically 0 to 15% below the measured edge of absorption, by our tests."], "values": {"r²SCAN_gap_without_the_coupling_eV": 4.26, "r²SCAN_gap_with_the_coupling_eV": 4.25, "valence_top_at": "near k = (0.33, 0, −0.26)", "conduction_bottom_at": "near k = (0.14, 0, 0.46)", "valence_spin_splitting_meV": 0, "valence_spin_splitting_coefficient_α_eV_Å": 0, "conduction_spin_splitting_meV": 0, "conduction_spin_splitting_coefficient_α_eV_Å": 0}, "structure": {"cell": {"a": 4.843, "b": 5.799, "c": 5.168, "beta": 91.31}, "sites": [["In", "2e", 0, 0.1772, 0.25], ["Ta", "2f", 0.5, 0.6733, 0.25], ["O", "4g", 0.2404, 0.1202, 0.5994], ["O", "4g", 0.2856, 0.3969, 0.0633]], "relaxed_in": "r²SCAN", "starting_structure": "a measured one from the Crystallography Open Database"}, "ground_state": {"method": "r²SCAN", "program": "dft", "energy_above_hull_meV_per_atom": 0, "magnetic_order": "none"}, "notes_on_the_results": {"notes": ["Without the coupling, neither edge is a threefold level that lies clear of the other bands, so no split-off energy is given."]}, "run_times": {"this_property": ["r²SCAN+SOC single point with band energies (12 atoms, 72 k-points, with a search for the band edges): 2.8 min on 16 vCPUs (Intel Xeon)."]}}